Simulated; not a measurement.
{"formula": "La3Mg2Ag", "space_group": "P4/mmm", "property": "magnetic ground state among collinear orders", "method": {"name": "r²SCAN", "program": "dft", "known_error": "On metals with no moment on V to Ni or in an f shell in our tests, it told rightly whether a magnet has a net moment or is an antiferromagnet in 4 of 7, gave moments to 7 of 18 that have no magnetic order, and made weak magnets' moments several times too large. Its competing phases and elements may have used any of our builds. Put on one zero, their energies agreed within 0.13 meV per atom in nine of ten, but about one magnetic run in fifty ended in another state."}, "notes": ["The moments are spins alone, and a site's is that within a sphere whose radius is about 0.4 of its atom's shortest bond.", "A label such as La1 counts that element's sites, in the structure's order.", "The polarisation is averaged over about 0.1 eV."], "caution": "Some of these results are doubtful; see the notes after them.", "values": {"magnetic_order": "ferromagnetic", "kind_of_order_is_decided_in_this_method": false, "net_moment_μB_per_formula_unit": 0.25, "magnetisation_T": 0.016, "site_moments_μB": {"La1": -0.08, "La2": 0.09}, "spin_polarisation_at_fermi_level_percent": 25, "list_of_orders": [{"order": "parallel spins", "energy_meV_per_magnetic_atom": 0}, {"order": "no moments", "energy_meV_per_magnetic_atom": 2.1}]}, "structure": {"cell": {"a": 3.93, "c": 11.709}, "sites": [["La", "1a", 0, 0, 0], ["La", "2g", 0, 0, 0.3444], ["Mg", "2h", 0.5, 0.5, 0.1682], ["Ag", "1d", 0.5, 0.5, 0.5]], "relaxed_in": "r²SCAN", "starting_structure": "a calculated one from the Alexandria database"}, "ground_state": {"method": "r²SCAN", "program": "dft", "energy_above_hull_meV_per_atom": 11}, "notes_on_the_results": {"notes": ["By their coarse meshes of k-points, the list's energies can be several meV off.", "The magnetic order is undecided, since the lowest states are too close to rank with confidence. The values are for one of them. DFT often gives a metal weak moments that the real one lacks, so this one's may not be real.", "This is the lowest state found from seven collinear starts. The list's distances and energies, per La, are from rougher runs with fewer k-points, on the structure relaxed from parallel spins. With the full k-points, and relaxed only where that promised a gain, the best other state lies 2.4 meV per La higher."]}}